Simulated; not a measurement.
{"formula": "La2NiRh3Ge4", "space_group": "P-4m2", "property": "magnetic ground state among collinear orders", "method": {"name": "r²SCAN", "program": "dft", "known_error": "On metals of V to Ni other than oxides and halides in our tests, it told rightly whether a magnet has a net moment or is an antiferromagnet in 82 of 96, made strong magnets' net moments 14% too large on average, and gave moments to 13 of 22 that have no magnetic order. Its competing phases and elements may have used any of our builds. Put on one zero, their energies agreed within 0.13 meV per atom in nine of ten, but about one magnetic run in fifty ended in another state."}, "notes": ["The moments are spins alone, and a site's is that within a sphere whose radius is about 0.4 of its atom's shortest bond.", "A label such as Rh1 counts that element's sites, in the structure's order.", "Plain r²SCAN's moments in the antiferromagnetic metals that we tested were about right where the measured ones are large, but 1 to 2 μB too high where those are about 2 μB or less. Plain r²SCAN also gives moments, small or large, to many metals that have no magnetic order."], "caution": "Some of these results are doubtful; see the notes after them.", "structure": {"cell": {"a": 4.299, "c": 9.954}, "sites": [["La", "2g", 0, 0.5, 0.2516], ["Ni", "1a", 0, 0, 0], ["Rh", "1b", 0.5, 0.5, 0], ["Rh", "2g", 0, 0.5, 0.6269], ["Ge", "1c", 0.5, 0.5, 0.5], ["Ge", "1d", 0, 0, 0.5], ["Ge", "2g", 0, 0.5, 0.876]], "relaxed_in": "r²SCAN", "starting_structure": "a calculated one from the Alexandria database"}, "values": {"magnetic_order": "antiferromagnetic", "kind_of_order_is_decided_in_this_method": false, "net_moment_μB_per_formula_unit": 0.0, "site_moments_μB": {"Ni": [0.46, -0.46], "Rh1": [0.27, -0.27]}, "list_of_orders": [{"order": "the ground state's order (spins opposed in none of the Ni–Ni pairs at 4.30 Å and all at 9.95 Å)", "energy_meV_per_magnetic_atom": -4.4}, {"order": "parallel spins", "energy_meV_per_magnetic_atom": 0}, {"order": "no moments", "energy_meV_per_magnetic_atom": 4.3}, {"order": "spins opposed in all of the Ni–Ni pairs at 4.30 Å and all at 9.95 Å (0.2 μB on Ni and no moment on Rh)", "energy_meV_per_magnetic_atom": 7.3}]}, "ground_state": {"method": "r²SCAN", "program": "dft", "energy_above_hull_meV_per_atom": 71}, "notes_on_the_results": {"notes": ["By their coarse meshes of k-points, the list's energies can be several meV off.", "The magnetic order is undecided, since the lowest states are too close to rank with confidence. One of them has a net moment of 0.7 μB per formula unit, and the values are for another. Spins are parallel out to 9.61 Å, and opposed in all of the Ni–Ni pairs at 9.95 Å and in all of the Rh1–Rh1 pairs at 9.95 Å. The spins form alternating (001) layers, 10.0 Å apart. DFT often gives a metal weak moments that the real one lacks, so this one's may not be real.", "This is the lowest state found from ten collinear starts. The list's distances and energies, per magnetic atom, are from rougher runs with fewer k-points, on the structure relaxed from parallel spins. With the full k-points, and relaxed only where that promised a gain, this state lies 1.9 meV per magnetic atom below parallel spins. Relaxing this order promised next to no gain, so its structure is the one to which the parallel start relaxed. The atoms that count as magnetic here are all of the Ni and 1/3 of the Rh."]}}